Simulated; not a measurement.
{"formula": "TiTa6Mo2", "space_group": "C2/m", "property": "optical response and colour of a metal", "method": {"name": "r²SCAN", "program": "dft", "known_error": "In our tests on 21 metals, its reflectance near 633 nm missed the measured one by 4 percentage points in the median, but by 19 to 28 in copper, TiN and AuAl₂, and in an earlier test by 38 in VN."}, "notes": ["The spectrum is that of independent particles, without local fields or spin–orbit coupling. The free electrons' damping isn't calculated, but taken as 0.1 eV. The transitions between bands are smeared by 0.1 eV, and their lifetimes, which would smooth peaks and dips, are left out.", "A reflectance is a flat surface's at normal incidence, and the colour is that of its mirror reflection in daylight. They and ε are means over polarisations. The film is free-standing and has that mean ε, and the sunlight is AM1.5G. The sphere is far smaller than the wavelength, and a value for a range is a mean over photon energy.", "The lowest plasmon is taken as the first energy at which ε₁ rises through zero with an ε₂ under 2, or under 5 if that zero is sharp. The strongest peak of energy loss can lie far higher. Over 8 eV ε₁ often grazes zero, so the plasmon can be many eV wide, and another zero could have counted. Its energy hasn't been tested against measurement."], "values": {"unscreened_plasma_energy_of_free_electrons_eV": 5.28, "least_unscreened_plasma_energy_over_polarisations_eV": 3.99, "polarisation_of_plasmon_and_onset": "in the direction in which the crystal conducts best", "lowest_plasmon_eV": 14.48, "interband_onset_eV": null, "reflectance_percent": {"450 nm": 51, "550 nm": 50, "633 nm": 54, "650 nm": 56}, "permittivity_at_633_nm": {"ε1": -2.2, "ε2": 18}, "interband_ε2": {"0.5 eV": 108, "0.75 eV": 55, "1 eV": 36, "1.25 eV": 29, "1.5 eV": 24, "2 eV": 17, "3 eV": 18, "5 eV": 17}, "plasmonic_quality_−ε1/ε2_at_633_nm": 0.12, "colour_CIELAB": {"L*": 77, "a*": 3, "b*": 1, "C*": 3}, "sunlight_absorbed_by_an_opaque_piece_percent": 36, "daylight_through_a_10_nm_film_percent": 25, "width_of_hyperbolic_range_eV": 0.0, "absorption_of_a_small_sphere_in_water_um2_per_um3": {"400 to 700 nm": 13, "700 to 1350 nm": 4.6}, "mean_interband_ε2_from_800_to_2500_nm": 44}, "structure": {"cell": {"a": 10.311, "b": 3.24, "c": 9.867, "beta": 108.57}, "sites": [["Ti", "2a", 0, 0, 0], ["Ta", "4i", 0.009, 0, 0.3294], ["Ta", "4i", 0.3238, 0, 0.1156], ["Ta", "4i", 0.3305, 0, 0.4348], ["Mo", "4i", 0.3339, 0, 0.7788]], "relaxed_in": "r²SCAN", "starting_structure": "a calculated one from the Alexandria database"}, "ground_state": {"method": "r²SCAN", "program": "dft", "energy_above_hull_meV_per_atom": 28, "magnetic_order": "none"}, "notes_on_the_results": {"notes": ["The free electrons' plasma energy is 5.28 eV (6.9 along b, 4.5 nearly perpendicular to the ab plane and 4.0 at 8° from a). The plasmon is given for light polarised in the direction in which the crystal conducts best. That polarisation's ε₁ first rises through zero at 2.06 eV, but with an ε₂ of 17 that is too damped to count as a plasmon. The lowest zero that is sharp, or has little loss, is the plasmon at 14.48 eV.", "For light polarised in the direction in which the crystal conducts best, the ε₂ of the transitions between bands is already over 1 at 0.3 eV, the lowest energy that is looked at, so no onset is given. A clear window, in which it stays under 1 just above the plasmon, is looked for only where the plasmon lies under 5 eV.", "At 633 nm, depending on the polarisation, the reflectance runs from 53 to 56%, a contrast of 3 points.", "The absorption of a small sphere of it in water has no strong, clear peak between 0.5 and 5 eV, but rises to 31 μm² per μm³ by 5 eV. The sphere's plasmon needs ε₁ near −3.5 and a small ε₂.", "From 3.60 eV to 4.77 eV, ε₁ is negative for one polarisation and positive for another, and that is the widest of several such stretches. But to count as hyperbolic it has to be larger in size than ε₂ in both, and no such range is 0.05 eV wide. Within that stretch it comes nearest at 4.04 eV, where ε is −1.8 + 16i along b and 2.1 + 16i at 22° from a."]}, "run_times": {"this_property": ["r²SCAN single point with independent-particle optics (9 atoms, 432 k-points, 154 bands, k·p interpolation between the k-points): 4.2 min on 4 vCPUs (Intel Xeon)."]}}